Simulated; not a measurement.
{"formula": "Ho6WO12", "space_group": "R-3", "property": "band gap under pressure", "method": {"name": "r²SCAN, from cells of slightly less and more volume with the shape and atoms relaxed, at 0 K", "program": "our DFT code", "known_error": "In our tests of r²SCAN on nine mostly stiff crystals without moments, the gap's dE/d ln V was on average 1.0 eV from the measured one and its dE/dP 7 meV per GPa, though a soft crystal's error per GPa can be many times that; none of those tests used our PAW files with 4f in the core."}, "notes": ["With 4f held in the core, the band edges are those of the other electrons, and the real crystal may have a 4f level between them.", "The slopes leave out spin–orbit coupling, which can change them.", "The remaining notes are on the crystal's structure and ground state.", "Ho is calculated as trivalent, with its 4f electrons held in the core, so their moment and levels are left out. Its PAW file is pslibrary's, regenerated with an added f projector that was set by agreement with VASP.", "The gap in r²SCAN is usually too narrow, but the 4f levels that are left out, above all Pr's and Tb's, can really lie inside a wide gap, and make the real one narrower still.", "With spin–orbit coupling a gap in r²SCAN is usually too narrow, so it needn't be nearer the real one than the gap without.", "The ground state's values with spin–orbit coupling are our DFT code's without it, plus the changes that VASP finds in r²SCAN, since our DFT code can't add it with our PAW files that hold 4f electrons in the core."], "caution": "The crystal's structure or ground state is in some doubt; see the notes after the results.", "values": {"gap_slope_with_pressure_meV_per_GPa": -13.4, "gap_slope_with_log_volume_eV": 2.2, "least_direct_gap_slope_with_log_volume_eV": 2.21, "hydrostatic_bulk_modulus_GPa": 164}, "structure": {"cell": {"a": 9.699, "c": 9.251}, "sites": [["Ho", "18f", 0.0416, 0.2547, 0.643], ["W", "3a", 0, 0, 0], ["O", "18f", 0.0323, 0.2227, 0.3999], ["O", "18f", 0.037, 0.1835, 0.8872]], "relaxed_in": "r²SCAN", "starting_structure": "a measured one from the Crystallography Open Database"}, "ground_state": {"method": "r²SCAN", "program": "our DFT code", "energy_above_hull_meV_per_atom": 0, "band_gap_eV": 3.38, "band_gap_with_spin_orbit_eV": 3.27, "magnetic_order_without_4f_moments": "none"}, "notes_on_the_results": {"notes": ["With 2% less and more volume (steps of 0.02 in ln V), and the shape and atoms relaxed, the pressure changes by +3.44 and −3.13 GPa, which is a bulk modulus of 164 GPa. Each 1% of volume changes a by 0.33% and c by 0.33%.", "The r²SCAN gap changes by −41 meV when squeezed and by +47 meV when stretched, so dE/d ln V is 2.20 eV and dE/dP is −13.4 meV per GPa.", "The least direct gap changes by −41 meV when squeezed and by +48 meV when stretched, so its dE/d ln V is 2.21 eV and its dE/dP is −13.4 meV per GPa.", "The remaining notes are on the crystal's structure and ground state.", "The ground state's band edges weren't searched for again with spin–orbit coupling, so its gap with that may be too wide."]}, "run_times": {"this_property": ["Our DFT code, r²SCAN relaxation in a fixed cell, 5 runs (19 atoms, 160 k-points): from 13 s (3 steps) to 20 s (5 steps) on 16 vCPUs (AMD EPYC), summing to 89 s.", "Our DFT code, r²SCAN single point with band energies, 3 runs (19 atoms, 54 k-points, bands at 43 k-points): 7 to 9 s each on 16 vCPUs (AMD EPYC), summing to 24 s.", "Together these used 30 vCPU-minutes."]}}